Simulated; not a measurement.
{"property": "binding energies and charge levels of a defect pair", "host": "4H-SiC", "formula": "SiC", "space_group": "P6_3mc", "defect": "Si on a site of C next to a vacancy of C", "symbol": "Si_C–v_C", "method": "The defects' values and the gaps are calculated by DFT, and not measured. The main ones are the hybrid HSE06's, with r²SCAN's beside them where those were obtained. The program is the DFT code, a plane-wave PAW code, at 420 eV, with one mean-value k-point in each supercell. In every functional the cell is held at r²SCAN's lattice, and the host's sites and the distances between them are r²SCAN's. At each charge r²SCAN relaxed many starts in the small cell (sites, bonds made or broken, spins and random moves), and the best of those in the main cell. HSE06 then relaxed the best few at the charges that might be stable, with further starts where a carrier might settle on one atom. In the main cell the lowest states' energies add r²SCAN's change from that k-point to a 2×2×2 mesh. Charged cells have Kumagai and Oba's correction (Phys. Rev. B 89, 195205), by our own code, with the static permittivity. Band edges are the perfect crystal's in the same functional, a hybrid's from a coarse mesh plus r²SCAN's change to a fine one, and they aren't shifted to the measured gap. As a check of the size, r²SCAN's lowest structures were relaxed again in the large cell. There is no spin–orbit coupling, dispersion term or vibrational energy. Each run's spin is collinear and fixed. Open shells with no net spin were tried only on dangling bonds in a covalent crystal, or where some moments had turned over by themselves. Holes on separate anions were mostly tried only with parallel spins, so their net spin is undecided.", "known_error": "Against 60 measured levels of pairs, most of them in Si and none a deep one in an oxide, this method's HSE06 missed by 0.09 eV on average and by at most 0.42, so close levels or spins may be in the wrong order, and 14 of the 60 came out metastable or at or beyond a band's edge. Against 18 measured binding energies HSE06 missed by 0.21 eV on average and by at most 0.74, nearly always binding too strongly. Other functionals' values weren't checked against measurements. Levels in wide-gap oxides and nitrides are probably less sure, since they move with the share of exact exchange. The large cell moved about 95% of r²SCAN's levels and bindings by 0.09 eV or less, though it tends to move a layered host's further. Searching 61 defects again, with three times the random moves, found a lower state in HSE06 for 5 of them, by 0.2 to 0.5 eV, and at 7 of 183 stable charges.", "definitions": "The two parts are nearest neighbours of their kinds of site, and an interstitial lies beside its partner or on an atom beside it. A binding energy is the separate parts' energy less the pair's, so it's positive where they attract. At a fixed charge the parts share it in the cheapest way that their counted states allow, which may leave a hole (h⁺) or an electron (e⁻) to the crystal. At a given Fermi level each has its own stable charge, and electrons come and go at that level. A neutral defect is the lowest of its neutral state and its charged ones with their carriers given to the crystal, at the band's edge or self-trapped. Each charge has the lowest sites, shape and spin that were found for it, so a level may join states on unlike sites. Levels are thermodynamic. Stable charges, structures and unlabelled values are HSE06's. A level at or just beyond an edge is of a localised state, and may lie inside the real gap, above all where HSE06's is too narrow. Another functional's values are for the same charges, from its own valence band, and may lie outside its own gap. They're left out where no such state was obtained in it, or its lowest isn't counted. A state isn't counted if a carrier has over 30% of its weight spread on the far half of the atoms, so shallow, hydrogen-like levels are missing, and such a donor or acceptor shows as charged across the gap. Nor is one in which the host breaks down at an extreme charge, by joining its anions with more holes than the parts bring or by further atoms leaving their sites, though most that have a milder charge's shape do count, as do most pairs with v_O at +2. Such states weren't searched in full. A state's energy is its cell's less the perfect cell's, with its electrons exchanged at the valence band's top and no reservoir for its atoms. Its nearest atoms are in Å from its middle. An atom's moment is the spin in its share of the cell, which can be a neighbour's dangling bond's. A small v is a vacancy.", "notes_with_values_in_HSE06_unless_they_name_another_method": ["Some of these results are doubtful; see the notes after them."], "band_gap_eV": {"HSE06": 3.14, "r2SCAN": 2.6}, "binding_energies": {"at_fixed_charge": [{"reaction": "Si_C(0) + v_C(+2) → Si_C–v_C(+2)", "binding_eV": {"HSE06": 0.63, "r2SCAN": 0.62, "r2SCAN_in_the_large_cell": 0.6}}, {"reaction": "Si_C(0) + v_C(+1) → Si_C–v_C(+1)", "binding_eV": {"HSE06": 1.08, "r2SCAN": 1.05, "r2SCAN_in_the_large_cell": 1.03}}, {"reaction": "Si_C(0) + v_C(0) → Si_C–v_C(0)", "binding_eV": {"HSE06": 1.52, "r2SCAN": 1.48, "r2SCAN_in_the_large_cell": 1.44}}, {"reaction": "Si_C(0) + v_C(-1) → Si_C–v_C(-1)", "binding_eV": {"HSE06": 1.5, "r2SCAN": 1.46, "r2SCAN_in_the_large_cell": 1.44}}, {"reaction": "Si_C(0) + v_C(-2) → Si_C–v_C(-2)", "binding_eV": {"HSE06": 1.17, "r2SCAN": 1.12, "r2SCAN_in_the_large_cell": 1.09}}], "by_fermi_level_in_HSE06": [{"fermi_level": "the valence band's top", "reaction": "Si_C(+1) + v_C(+2) + e⁻ → Si_C–v_C(+2)", "binding_eV": {"HSE06": 0.33}}, {"fermi_level": "mid-gap", "reaction": "Si_C(0) + v_C(+2) + 2 e⁻ → Si_C–v_C(0)", "binding_eV": {"HSE06": 1.25}}, {"fermi_level": "the conduction band's bottom", "reaction": "Si_C(0) + v_C(-2) → Si_C–v_C(-2)", "binding_eV": {"HSE06": 1.17}}], "between_neutral_defects_in_HSE06": {"binding_eV": {"HSE06": 1.52}, "with_their_carriers_in_the_crystal": []}}, "stable_charges_in_HSE06": [2, 1, 0, -1, -2], "charge_transition_levels": [{"transition": "(+2/+1)", "above_valence_band_eV": {"HSE06": 1.21, "r2SCAN": 0.77, "r2SCAN_in_the_large_cell": 0.78}, "below_conduction_band_in_HSE06_eV": 1.93}, {"transition": "(+1/0)", "above_valence_band_eV": {"HSE06": 1.31, "r2SCAN": 1.02, "r2SCAN_in_the_large_cell": 1.02}, "below_conduction_band_in_HSE06_eV": 1.83}, {"transition": "(0/-1)", "above_valence_band_eV": {"HSE06": 2.73, "r2SCAN": 2.26, "r2SCAN_in_the_large_cell": 2.27}, "below_conduction_band_in_HSE06_eV": 0.41}, {"transition": "(-1/-2)", "above_valence_band_eV": {"HSE06": 3.07, "r2SCAN": 2.68, "r2SCAN_in_the_large_cell": 2.69}, "below_conduction_band_in_HSE06_eV": 0.07}], "parts_alone": {"Si_C": {"stable_charges_in_HSE06": [1, 0], "charge_transition_levels": [{"transition": "(+1/0)", "above_valence_band_eV": {"HSE06": 0.3, "r2SCAN": 0.05, "r2SCAN_in_the_large_cell": 0.07}, "below_conduction_band_in_HSE06_eV": 2.84}]}, "v_C": {"stable_charges_in_HSE06": [2, 1, 0, -1, -2], "charge_transition_levels": [{"transition": "(+2/+1)", "above_valence_band_eV": {"HSE06": 1.66, "r2SCAN": 1.21, "r2SCAN_in_the_large_cell": 1.21}, "below_conduction_band_in_HSE06_eV": 1.48}, {"transition": "(+1/0)", "above_valence_band_eV": {"HSE06": 1.75, "r2SCAN": 1.45, "r2SCAN_in_the_large_cell": 1.42}, "below_conduction_band_in_HSE06_eV": 1.39}, {"transition": "(0/-1)", "above_valence_band_eV": {"HSE06": 2.72, "r2SCAN": 2.23, "r2SCAN_in_the_large_cell": 2.26}, "below_conduction_band_in_HSE06_eV": 0.42}, {"transition": "(-1/-2)", "above_valence_band_eV": {"HSE06": 2.74, "r2SCAN": 2.35, "r2SCAN_in_the_large_cell": 2.34}, "below_conduction_band_in_HSE06_eV": 0.4}]}}, "states": [{"method": "HSE06, with r²SCAN's change to the finer mesh in its energy", "charge": 4, "stable_for_fermi_levels_eV": null, "net_spin_μB": 2, "structure": "One Si lies on a 4-fold site of C, with 4 Si at 2.20 to 2.32 Å. A 4-fold site of C is empty, 2.83 Å from the Si. Of the host's other atoms, these have drawn together: Si–Si from 3.08 to 2.58 Å. Its largest moments, in μB, are 0.57 on Si, 0.14 on Si, 0.13 on Si and 0.11 on Si.", "energy_eV": {"HSE06": -128.16}, "of_which_Kumagai_Oba_correction_eV": 2.453}, {"method": "HSE06, with r²SCAN's change to the finer mesh in its energy", "charge": 3, "stable_for_fermi_levels_eV": null, "net_spin_μB": 1, "structure": "One Si lies on a 4-fold site of C, with 4 Si at 2.17 to 2.26 Å. A 4-fold site of C is empty, 2.90 Å from the Si. Its largest moments, in μB, are 0.27 on Si and 0.15 on Si.", "energy_eV": {"HSE06": -128.951}, "of_which_Kumagai_Oba_correction_eV": 1.401}, {"method": "HSE06, with r²SCAN's change to the finer mesh in its energy", "charge": 2, "stable_for_fermi_levels_eV": [0.0, 1.21], "net_spin_μB": 0, "structure": "One Si lies on a 4-fold site of C, with 4 Si at 2.16 to 2.20 Å. A 4-fold site of C is empty, 2.91 Å from the Si.", "energy_eV": {"HSE06": -129.333}, "of_which_Kumagai_Oba_correction_eV": 0.621, "nearest_atoms": ["Si 0.73 1.26 -0.01", "Si -1.05 0.21 0.74", "Si -2.33 -2.10 0.70", "Si 1.02 -2.25 0.74", "Si 0.81 1.42 -2.16", "Si 2.57 0.41 0.74", "Si 0.78 3.34 0.72", "Si -0.72 -1.25 -2.26"]}, {"method": "HSE06, with r²SCAN's change to the finer mesh in its energy", "charge": 1, "stable_for_fermi_levels_eV": [1.21, 1.31], "net_spin_μB": 1, "structure": "One Si lies on a 4-fold site of C, with 4 Si at 2.16 to 2.21 Å. A 4-fold site of C is empty, 2.86 Å from the Si. Of the host's other atoms, these have drawn together: Si–Si from 3.08 to 2.56 Å. Its largest moments, in μB, are 0.21 on Si, 0.19 on Si and 0.11 on Si.", "energy_eV": {"HSE06": -128.122}, "of_which_Kumagai_Oba_correction_eV": 0.155, "nearest_atoms": ["Si 0.71 1.25 0.00", "Si -1.09 0.22 0.76", "Si -2.31 -2.03 0.71", "Si 0.95 -2.18 0.60", "Si -0.63 -1.28 -2.03", "Si 0.84 1.42 -2.16", "Si 2.57 0.42 0.72", "Si 0.79 3.34 0.71"]}, {"method": "HSE06, with r²SCAN's change to the finer mesh in its energy", "charge": 0, "stable_for_fermi_levels_eV": [1.31, 2.73], "net_spin_μB": 0, "structure": "One Si lies on a 4-fold site of C, with 4 Si at 2.16 to 2.24 Å. A 4-fold site of C is empty, 2.82 Å from the Si. Of the host's other atoms, these have drawn together: Si–Si from 3.08 to 2.48 Å.", "energy_eV": {"HSE06": -126.809}, "of_which_Kumagai_Oba_correction_eV": 0, "nearest_atoms": ["Si 0.00 -0.79 -1.17", "Si 0.01 1.31 -0.49", "Si 1.39 -0.20 1.87", "Si -1.40 -0.22 1.87", "Si 0.01 2.64 1.60", "Si 1.73 -1.97 -0.62", "Si -1.73 -1.99 -0.62", "Si 0.00 -0.94 -3.40"], "next_state_found": {"method": "HSE06", "higher_by_eV": {"HSE06": 0.57}, "net_spin_μB": 2, "structure": "One Si lies on a 4-fold site of C, with 4 Si at 2.16 to 2.22 Å. A 4-fold site of C is empty, 2.86 Å from the Si. Of the host's other atoms, these have drawn together: Si–Si from 3.08 to 2.45 Å. Its largest moments, in μB, are 0.44 on Si, 0.44 on Si, 0.19 on Si and 0.11 on Si."}}, {"method": "HSE06, with r²SCAN's change to the finer mesh in its energy", "charge": -1, "stable_for_fermi_levels_eV": [2.73, 3.07], "net_spin_μB": 1, "structure": "One Si lies on a 4-fold site of C, with 4 Si at 2.17 to 2.22 Å. A 4-fold site of C is empty, 2.81 Å from the Si. Of the host's other atoms, these have drawn together: Si–Si from 3.08 to 2.38 Å. Its largest moments, in μB, are 0.23 on Si and 0.21 on Si.", "energy_eV": {"HSE06": -124.076}, "of_which_Kumagai_Oba_correction_eV": 0.164, "nearest_atoms": ["Si 0.69 1.22 0.00", "Si -1.10 0.18 0.75", "Si -2.23 -1.92 0.68", "Si -0.61 -1.26 -1.83", "Si 0.84 -2.08 0.54", "Si 0.85 1.42 -2.15", "Si 2.58 0.42 0.70", "Si 0.80 3.33 0.70"], "next_state_found": {"method": "HSE06, with r²SCAN's change to the finer mesh in its energy", "higher_by_eV": {"HSE06": 0.27}, "net_spin_μB": 1, "structure": "One Si lies on a 4-fold site of C, with 4 Si at 2.17 to 2.22 Å. A 4-fold site of C is empty, 2.81 Å from the Si. Of the host's other atoms, these have drawn together: Si–Si from 3.08 to 2.39 Å. Its largest moments, in μB, are 0.22 on Si, 0.20 on Si and 0.12 on Si."}}, {"method": "HSE06, with r²SCAN's change to the finer mesh in its energy", "charge": -2, "stable_for_fermi_levels_eV": [3.07, 3.14], "net_spin_μB": 0, "structure": "One Si lies on a 4-fold site of C, with 4 Si at 2.16 to 2.21 Å. A 4-fold site of C is empty, 2.82 Å from the Si. Of the host's other atoms, these have drawn together: Si–Si from 3.08 to 2.28 Å.", "energy_eV": {"HSE06": -121.008}, "of_which_Kumagai_Oba_correction_eV": 0.633, "nearest_atoms": ["Si 0.69 1.23 0.01", "Si -1.97 -1.87 0.52", "Si -1.11 0.23 0.77", "Si -0.79 -1.27 -1.82", "Si 0.75 -2.13 0.67", "Si 0.82 1.40 -2.14", "Si 2.57 0.41 0.71", "Si 0.80 3.33 0.70"], "next_state_found": {"method": "HSE06", "higher_by_eV": {"HSE06": 0.39}, "net_spin_μB": 0, "structure": "One Si lies on a 4-fold site of C, with 4 Si at 2.17 to 2.22 Å. A 4-fold site of C is empty, 2.82 Å from the Si. Of the host's other atoms, these have drawn together: Si–Si from 3.08 to 2.41 Å and Si–Si from 3.08 to 2.41 Å."}}, {"method": "HSE06, with r²SCAN's change to the finer mesh in its energy", "charge": -3, "stable_for_fermi_levels_eV": null, "net_spin_μB": 1, "structure": "One Si lies on a 4-fold site of C, with 4 Si at 2.17 to 2.20 Å. A 4-fold site of C is empty, 2.83 Å from the Si. Of the host's other atoms, these have drawn together: Si–Si from 3.08 to 2.31 Å. Its largest moments, in μB, are 0.17 on Si.", "energy_eV": {"HSE06": -116.915}, "of_which_Kumagai_Oba_correction_eV": 1.434}], "search": {"charges_tried": [-4, -3, -2, -1, 0, 1, 2, 3, 4], "r2SCAN_relaxations_in_the_small_cell": 427, "r2SCAN_relaxations_in_the_main_cell": 98, "HSE06_relaxations": 18}, "host_crystal": {"lattice": "relaxed in r²SCAN", "primitive_cell_Å": ["3.0775 0.0000 0.0000", "-1.5388 2.6652 0.0000", "0.0000 0.0000 10.0765"], "atoms_Å": ["Si 0.0000 0.0000 10.0762", "Si 0.0000 0.0000 5.0380", "Si 0.0000 1.7768 2.5194", "Si 1.5388 0.8884 7.5577", "C 0.0000 0.0000 1.8885", "C 0.0000 0.0000 6.9268", "C 0.0000 1.7768 4.4143", "C 1.5388 0.8884 9.4526"], "static_permittivity_in_r2SCAN_xx_yy_zz": [9.7, 9.7, 10.4], "supercells": {"small": {"atoms": 96, "nearest_image_Å": 10.7}, "main": {"atoms": 160, "nearest_image_Å": 12.3, "matrix": [[0, 4, 0], [2, -1, -1], [-5, -2, 0]], "k_point": [0.188, 0.145, 0.25]}, "large": {"atoms": 320, "nearest_image_Å": 15.9}}}, "notes_on_the_results": {"notes_with_values_in_HSE06_unless_they_name_another_method": ["Si_C–v_C(-2) is metastable: in r²SCAN the same atoms are 0.45 eV lower as another defect, which isn't counted and wasn't itself searched. There: One Si lies 0.52 Å from a 4-fold site of C, with 4 Si at 2.21 to 2.25 Å and 2 C at 2.82 Å. One Si lies 0.50 Å from a 4-fold site of C, with 4 Si at 2.21 to 2.25 Å and 2 C at 2.84 to 2.85 Å. A 4-fold site of Si is empty, 1.36 Å from the Si and 1.38 Å from the Si. Those two atoms are 2.21 Å apart.", "In r²SCAN, at some Fermi levels, the atoms of Si_C–v_C are lower as another defect of charge -2, which isn't counted. There: One Si lies 0.52 Å from a 4-fold site of C, with 4 Si at 2.21 to 2.25 Å and 2 C at 2.82 Å. One Si lies 0.50 Å from a 4-fold site of C, with 4 Si at 2.21 to 2.25 Å and 2 C at 2.84 to 2.85 Å. A 4-fold site of Si is empty, 1.36 Å from the Si and 1.38 Å from the Si. Those two atoms are 2.21 Å apart."]}, "run_times": ["search of many r²SCAN relaxations, four at a time, in the small cell, 13 runs (95 to 96 atoms): 476 to 952 s each on 16 vCPUs (AMD EPYC).", "r²SCAN relaxation, in the main cell, 99 runs: 28 to 229 s each on 8 vCPUs (AMD EPYC).", "HSE06 band edges, in the primitive cell (8 atoms): 8 s on 32 vCPUs (AMD EPYC).", "r²SCAN band edges, in the primitive cell, 2 runs (8 atoms): 6 to 10 s each on 32 vCPUs (AMD EPYC).", "HSE06 relaxation, in the main cell, 19 runs: 5 to 11 s each on one H100.", "r²SCAN single point, in the main cell on 2×2×2 k-points, 24 runs: 27 to 79 s each on 16 vCPUs (AMD EPYC).", "r²SCAN single point, in the main cell, 10 runs: 19 to 65 s each on 8 vCPUs (AMD EPYC).", "r²SCAN relaxation, in the large cell: 31 s on 32 vCPUs (AMD EPYC).", "r²SCAN relaxation, in the large cell, 5 runs: 5 to 8 s each on one H100."]}